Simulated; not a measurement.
{"material": "amorphous Al₇₅P₂₅ oxide", "nominal_atomic_percent": {"Al": 27.27, "O": 63.64, "P": 9.09}, "how_its_cells_were_made": "The learned potential PET-MAD-S 1.6 cooled 6 melts of about 99 atoms (starting temperature 3500 to 4200 K) at 77 to 93 K/ps, with its pressure corrected to DFT's, to 45% of their starting temperature, and then to 300 K in a few ps. VASP, in r²SCAN+rVV10 without spin, then relaxed each glass's atoms and volume at 0 K. Springs kept the hot anions from pairing. So fast a quench leaves more disorder than a real glass has, and the composition may really crystallise or unmix.", "cell": "Number 1 of 6. One cell's values scatter about the glass's.", "atoms_in_the_cell": {"Al": 27, "O": 63, "P": 9}, "structure": {"method": "A learned potential's quench, last relaxed in r²SCAN+rVV10 by our DFT code.", "cubic_cell_side_angstrom": 10.427, "positions_angstrom": {"Al": [[2.5, 1.04, 10.23], [7.0, 7.09, 9.69], [7.52, 9.97, 0.69], [4.58, 8.82, 6.83], [0.7, 0.14, 7.73], [5.77, 4.67, 10.02], [1.07, 5.23, 9.0], [3.88, 6.23, 5.66], [5.35, 2.69, 4.64], [3.16, 8.72, 1.17], [3.42, 3.36, 9.08], [6.01, 8.04, 2.22], [1.1, 1.01, 2.59], [3.71, 6.79, 8.91], [6.03, 1.85, 1.04], [9.41, 3.01, 8.52], [10.15, 7.5, 5.26], [3.48, 3.52, 1.79], [7.16, 0.66, 3.71], [4.11, 0.42, 2.84], [8.25, 4.36, 0.64], [0.07, 4.5, 6.08], [10.16, 0.52, 10.0], [0.72, 3.13, 0.74], [9.36, 5.58, 3.32], [5.24, 0.57, 8.86], [0.17, 6.33, 0.93]], "O": [[4.17, 4.07, 0.22], [9.71, 7.63, 3.45], [5.59, 4.05, 3.5], [7.79, 3.23, 7.97], [10.1, 5.74, 4.93], [2.71, 0.08, 1.33], [3.26, 5.07, 2.62], [1.61, 3.85, 5.6], [2.92, 2.73, 7.44], [7.84, 10.18, 5.03], [6.3, 0.61, 10.22], [1.88, 2.7, 9.88], [3.87, 4.64, 6.27], [10.35, 1.56, 3.86], [9.45, 3.18, 5.57], [8.8, 10.02, 10.02], [6.72, 3.44, 0.75], [2.71, 7.54, 2.41], [4.49, 2.0, 1.95], [5.43, 3.7, 8.47], [0.23, 1.37, 1.02], [0.02, 8.05, 1.1], [1.91, 2.72, 2.11], [0.16, 6.8, 9.36], [7.61, 5.51, 3.87], [6.75, 8.27, 0.59], [0.48, 9.75, 2.76], [9.05, 5.67, 1.53], [0.03, 4.3, 7.87], [8.33, 7.55, 8.57], [6.05, 1.43, 7.56], [6.7, 8.43, 3.79], [2.5, 6.4, 4.57], [5.43, 0.97, 4.09], [7.44, 5.41, 9.95], [10.24, 9.05, 7.93], [5.37, 6.24, 4.75], [5.36, 6.38, 9.39], [0.91, 5.9, 2.62], [6.22, 3.32, 6.04], [3.63, 2.57, 5.01], [3.52, 9.33, 5.52], [1.39, 0.01, 9.36], [10.03, 1.4, 8.34], [7.88, 2.21, 3.99], [8.44, 7.89, 5.65], [4.0, 1.59, 9.52], [4.62, 9.51, 8.35], [2.46, 0.28, 3.87], [5.82, 6.27, 2.3], [8.53, 9.34, 2.15], [10.36, 6.87, 7.0], [3.87, 7.22, 7.12], [9.44, 3.31, 10.28], [0.96, 4.9, 0.3], [6.19, 8.67, 6.21], [7.0, 0.72, 2.0], [9.58, 3.77, 3.07], [2.77, 5.24, 8.7], [1.62, 0.4, 6.28], [3.07, 7.84, 10.14], [1.09, 8.74, 5.11], [4.67, 9.23, 2.15]], "P": [[2.36, 6.21, 3.05], [6.38, 2.91, 7.49], [7.3, 8.75, 5.18], [9.89, 8.73, 2.36], [2.97, 3.43, 6.1], [6.12, 5.5, 3.63], [9.34, 2.67, 4.13], [9.82, 7.62, 8.23], [2.13, 9.86, 5.19]]}}, "density": {"method": "The volume that VASP's r²SCAN+rVV10 gave after the learned potential's quench.", "known_error": "It was 4% from the measured density (root mean square) in 45 oxide glasses and dense films.", "g_per_cm3": 2.95}, "thermal_conductivity": {"method": "Calculated by the harmonic theory of Allen and Feldman, in r²SCAN+rVV10 without spin, by our plane-wave PAW DFT code. That relaxed the cell's atoms again at its volume, to 0.003 eV/Å, and found its force constants by perturbation theory, at 500 eV and Γ. They were interpolated to 4×4×4 wavevectors, with the long-ranged forces of the Born charges. A mode's diffusivity sums its couplings to the others by the heat flux, and we gave that sum's delta function a Gaussian's standard deviation of 1.6 meV, which is four spacings of the lower half of the modes. The modes have Bose–Einstein statistics, and the structure is frozen at every temperature. Anharmonicity, the long free paths of sound waves, any electrons' heat and a film's interfaces are left out.", "known_error": "It usually reads low, and it failed its check on films. For about 55 bulk oxide glasses at room temperature, it gave a median 0.8 of the measured value, and 0.65 to 1.1 for eight in ten. About a quarter of those were measured as diffusivities, which we multiplied by our own heat capacities. For 19 oxide and nitride films the median was 0.8 too, but that range was 0.5 to 1.6, and it predicted the changes between one laboratory's films no better than assuming none. In–Zn and In–Ga–Zn oxides read 0.45 to 0.75, and no oxide of Hf or Zr could be checked. Other temperatures are nearly unchecked, and the cold values can be much lower still, as Si₃N₄'s was at 100 K.", "cautions": ["Some of these results are doubtful; see the notes after them."], "at_300_k_w_per_m_k": 1.14, "along_x_y_and_z_at_300_k_w_per_m_k": [1.19, 1.17, 1.05], "by_temperature_w_per_m_k": {"100 K": 0.489, "150 K": 0.727, "200 K": 0.907, "250 K": 1.04, "300 K": 1.14, "400 K": 1.27, "500 K": 1.35, "600 K": 1.39}, "notes_on_the_results": {"cautions": ["In this cell, some interpolated modes away from Γ are imaginary, and are left out."]}}, "dielectric_response": {"method": "Perturbation theory in r²SCAN+rVV10 by our DFT code, on a shifted 2×2×2 mesh, with the ions' part from the harmonic modes at Γ. One soft mode can dominate that part in a cell.", "known_error": "These weren't themselves checked against measurements. In 356 oxide cells both constants were a median 2% above those of a method in VASP, whose static constant erred by about 25% against measured oxides. That one was 1.6 to 1.8 times too high for five of nine films with much La or Zr, and only 0.4 to 0.6 of the four highest measured constants, those of Nb₂O₅, SrTa₂O₆, LaLuO₃ and a bismuth borate.", "electronic_dielectric_constant": 2.62, "static_dielectric_constant": 7.65, "mean_born_charges_e": {"Al": 2.83, "O": -1.72, "P": 3.6}}, "run_times": ["r²SCAN+rVV10 relaxation, perturbation theory with a field and Allen–Feldman sums in our DFT code (99 atoms): 391 s on 16 vCPUs (AMD EPYC)."]}